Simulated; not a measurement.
{"formula": "Cu2Ga2TeSe3", "space_group": "C2", "property": "Seebeck coefficient against doping and temperature", "of": {"carriers": "electrons"}, "method": {"name": "Boltzmann equation at a constant relaxation time, on HSE06's bands with spin–orbit coupling, as our own script fitted them to its levels and r²SCAN's", "program": "The DFT code and BoltzTraP2 26.3.1", "known_error": "In our tests on 16 doped crystals with gaps under 1 eV in r²SCAN, it missed 66 measured coefficients by 20 μV/K in the median, and nine in ten by under 70."}, "notes": ["BoltzTraP2 interpolated the bands from 304 k-points that symmetry leaves distinct, and misses further points near the edges by about 1 meV.", "Each mass is that of one parabolic band with as many electrons and the same conductivity or Seebeck coefficient.", "The values without an axis are for grains of all orientations side by side. In so low a symmetry the axes are the conductivity's principal ones, which are found anew at each doping and temperature.", "While one sign of carrier conducts, the coefficient depends on how the relaxation time changes with energy, and not on its length. The second set of values has scattering in proportion to the density of states, which in doped crystals missed measurements by more, nearly always falling short, and sometimes had the wrong sign.", "Doping only moves the Fermi level in the static crystal's bands, which is crude at 10²¹ per cm³. Phonon drag and polarons are left out, and whether the crystal can be so doped or so heated isn't calculated.", "The remaining notes are on the crystal's structure and ground state.", "r²SCAN puts Cu's and Ag's filled d levels too high, so such a compound's gap is typically 0.6 to 1.1 eV too narrow, and can close."], "caution": "Some of these results are doubtful; see the notes after them.", "values": {"net_doping_per_cm3": [1e+18, 1e+19, 1e+20, 1e+21], "seebeck_coefficient_microvolt_per_K": {"300 K": [-220, -76, -23, null], "600 K": [-312, -139, -54, null], "900 K": [-373, -190, -90, null]}, "seebeck_coefficient_with_scattering_by_density_of_states_microvolt_per_K": {"300 K": [-170, -40, 7, null], "600 K": [-252, -84, 12, null], "900 K": [-304, -122, 4, null]}, "seebeck_coefficient_by_axis_microvolt_per_K": {"best conducting": {"300 K": [-221, -76, -24, null], "600 K": [-312, -139, -55, null], "900 K": [-373, -191, -92, null]}, "second": {"300 K": [-220, -76, -24, null], "600 K": [-311, -139, -55, null], "900 K": [-373, -191, -92, null]}, "third": {"300 K": [-220, -76, -23, null], "600 K": [-312, -138, -53, null], "900 K": [-372, -190, -87, null]}}, "conductivity_over_relaxation_time_1e18_per_ohm_m_s": {"300 K": [0.23, 2.0, 12, null], "600 K": [0.2, 1.9, 12, null], "900 K": [0.18, 1.7, 11, null]}, "conductivity_over_relaxation_time_by_axis_1e18_per_ohm_m_s": {"best conducting": {"300 K": [0.24, 2.1, 13, null], "600 K": [0.21, 1.9, 12, null], "900 K": [0.19, 1.8, 12, null]}, "second": {"300 K": [0.23, 2.0, 12, null], "600 K": [0.21, 1.9, 12, null], "900 K": [0.18, 1.7, 11, null]}, "third": {"300 K": [0.21, 1.9, 11, null], "600 K": [0.19, 1.7, 11, null], "900 K": [0.17, 1.6, 10, null]}}, "undoped_seebeck_coefficient_microvolt_per_K": {"900 K": -462}, "undoped_seebeck_coefficient_with_scattering_by_density_of_states_microvolt_per_K": {"900 K": -684}, "undoped_seebeck_coefficient_by_axis_microvolt_per_K": {"best conducting": {"900 K": -456}, "second": {"900 K": -465}, "third": {"900 K": -466}}, "undoped_conductivity_over_relaxation_time_1e18_per_ohm_m_s": {"900 K": 0.0022}, "undoped_conductivity_over_relaxation_time_by_axis_1e18_per_ohm_m_s": {"best conducting": {"900 K": 0.0023}, "second": {"900 K": 0.0022}, "third": {"900 K": 0.0021}}, "undoped_carriers_of_each_sign_per_cm3": {"900 K": 1e+16}, "fermi_level_above_the_conduction_band_bottom_eV": {"300 K": [0.01, 0.13, 0.47, null], "600 K": [-0.05, 0.11, 0.45, null], "900 K": [-0.14, 0.07, 0.42, null]}, "conductivity_mass_in_electron_masses": {"300 K": [0.12, 0.14, 0.23, null], "600 K": [0.14, 0.15, 0.24, null], "900 K": [0.15, 0.17, 0.25, null]}, "seebeck_mass_in_electron_masses": {"300 K": [0.11, 0.12, 0.17, null], "600 K": [0.12, 0.13, 0.2, null], "900 K": [0.13, 0.14, 0.23, null]}, "highest_power_factor_over_relaxation_time_1e10_W_per_m_K2_s": {"300 K": 1.3, "600 K": 4.1, "900 K": 12}, "doping_at_that_power_factor_per_cm3": {"300 K": 3e+18, "600 K": 1e+20, "900 K": 2e+20}, "seebeck_coefficient_at_that_power_factor_microvolt_per_K": {"300 K": -132, "600 K": -55, "900 K": -89}, "with_a_coefficient_of_at_least_100_microvolt_per_K": {"highest_power_factor_over_relaxation_time_1e10_W_per_m_K2_s": {"600 K": 3.6, "900 K": 7.4}, "doping_at_that_power_factor_per_cm3": {"600 K": 1e+19, "900 K": 6e+19}, "seebeck_coefficient_at_that_power_factor_microvolt_per_K": {"600 K": -136, "900 K": -100}}, "gap_of_these_bands_eV": 1.22}, "structure": {"cell": {"a": 12.648, "b": 5.708, "c": 5.725, "beta": 116.41}, "sites": [["Cu", "4c", 0.1316, 0, 0.8688], ["Ga", "4c", 0.1282, 0.5232, 0.388], ["Te", "2a", 0, 0.2506, 0], ["Se", "2b", 0, 0.7701, 0.5], ["Se", "4c", 0.2498, 0.2641, 0.7513]], "relaxed_in": "r²SCAN", "starting_structure": "a calculated one from the Open Quantum Materials Database"}, "ground_state": {"method": "r²SCAN", "program": "dft", "energy_above_hull_meV_per_atom": 14, "magnetic_order": "none"}, "notes_on_the_results": {"notes": ["The bands are r²SCAN's, corrected by a fit to HSE06's own levels at 39 k-points. Near the edges the fit misses a point that is left out of it by about 5 meV, on average.", "The bands have a gap of 1.22 eV, against a gap of 0.51 eV in r²SCAN with spin–orbit coupling.", "Within 0.3 eV of their bottom, the conduction bands have minima at Γ (one valley).", "The undoped values hang on the gap, and the coefficient above all on the assumption that electrons and holes have the same relaxation time. At 900 K they hold only for a perfect crystal, since a real one's defects can outnumber so few carriers. At 300 and 600 K the gap is too wide for the sums to give them.", "A null Seebeck coefficient at one doping is where the Fermi level would lie over 0.5 eV beyond the gap, which wasn't calculated.", "The highest power factor is sought among the dopings of 10¹⁷ to 10²¹ per cm³ that give the coefficient the carriers' own sign, and leave the Fermi level within 0.5 eV of the gap. At 600 and 900 K it is still rising at one of those limits. At 600 and 900 K its coefficient is under 100 μV/K in size, so the carriers' own conduction of heat would leave a poor thermoelectric."]}, "run_times": {"this_property": ["r²SCAN+SOC single point with band energies, 9 runs (8 atoms, 96 k-points): from 23 s (bands at 7 k-points) to 47 s (bands at 66 k-points) on 16 vCPUs (AMD EPYC), summing to 5.2 min.", "Gaussian-process model of a hybrid's correction to the bands, 3 runs: 2 s each on 4 vCPUs, summing to 6 s.", "HSE06+SOC single point with band energies, 2 runs (8 atoms, 16 k-points, light settings): 3.1 min (bands at 14 k-points) and 3.2 min (bands at 18 k-points) on 16 vCPUs (AMD EPYC).", "BoltzTraP2, band interpolation and Boltzmann transport (8 atoms, 10 bands, 304 irreducible k-points): 17 s on 4 vCPUs (Intel Xeon).", "BoltzTraP2, band interpolation and search for valleys (8 atoms, 10 bands, 304 irreducible k-points): 14 s on 4 vCPUs (Intel Xeon).", "Together these used 3.1 vCPU-hours."]}}